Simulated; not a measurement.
{"property": "migration barrier of a dopant or an impurity", "host": "La2O3", "host_structure": "hexagonal", "guest": "K", "defect": "interstitial K", "charge": 1, "unpaired_electrons": 0, "choice_of_charge": "Only this charge was tried. It needn't be the stable one at a given Fermi level.", "definition": "The highest point of the lowest path that was found on which the guest can travel without end in at least one direction, counted from the defect's lowest form (a form is a relaxed local minimum), at a fixed charge and spin. As for diffusion in equilibrium, the path needn't pass through that form, though a guest that starts there has to get out of it first. The guest may take a host atom's site while that atom stays beside it (within 3.3 Å for the lowest form, unless the path has a lower one, and about 4.7 Å on the way, or 0.3 Å more in the larger cell). It leaves out the energy to form the defect, and any trapping at others.", "method": "Plane-wave PAW DFT in our DFT code, on the host's r²SCAN lattice, with the supercell fixed and all atoms free. Forms were relaxed from many starts and joined by climbing-image elastic bands, in r²SCAN at 420 eV, in 90 sites with one mean-value k-point. The search then went on from its low forms and hops in 240 sites with the Γ point. In all it took 50 relaxations and 24 bands in r²SCAN. r²SCAN's barrier is from single points on the deciding structures, at 520 eV with one mean-value k-point. HSE06's adds to each of those the change from r²SCAN to HSE06 in the 90-site cell, where both relaxed the forms and the bands. HSE06 had no search of its own. The barrier has no spin polarisation. Single points at 420 eV, with the searches' k-points, then tested the lowest form and the highest saddle against r²SCAN's triplet and, if that lay under 2.5 eV above, against a start with opposite spins. Warnings about magnetism can come from those. A charged cell has a uniform background, and no correction, which would nearly cancel in a barrier. There is no zero-point, thermal, spin–orbit or added dispersion term.", "known_errors": "Against measured barriers of interstitials, r²SCAN missed 13 in covalent semiconductors, mostly silicon, by 0.11 eV on average (at worst 0.75 too low); 5 of H, Li and He in TiO₂, SnO₂ and In₂O₃ by 0.42 eV on average (at worst 1.15 too low); and 10 loosely measured ones, most in nitrides, by 0.43 eV on average (at worst 1.15 too low). HSE06 did about as well. None was of a halogen or in HfO₂, ZrO₂ or Al₂O₃, and a measured barrier can include trapping or be along a harder direction. The search can miss a lower form or path. A second one, with other random starts and twice the effort, moved 3 of 97 barriers by over 0.1 eV. VASP, on the same structures, came within 0.02 eV of 18 r²SCAN barriers of closed-shell defects in hosts with a gap, on average, and 0.11 at worst.", "migration_barrier_eV": {"r2SCAN": 1.17, "HSE06": 0.99}, "r2SCAN_barrier_is_for_travel": "within the (0 0 1) plane", "directions": {"about": "These are r²SCAN's as relaxed, and those by extent count from form A. Directions and planes are in the conventional cell, and stand for their equivalents, which together may span more dimensions than one path does. All but the lowest had a lighter search, and so are upper bounds.", "r2SCAN_barriers_by_extent_of_travel_eV": {"within the (0 0 1) plane": 1.17, "in all three dimensions": 2.75}}, "path": {"about": "Structures and energies here are r²SCAN's as relaxed, before the final single points, and energies count from form A. A letter stands for all of a form's copies by symmetry, and a hop may be taken either way. Up to five of the lowest forms are listed, with those on the path. Other atoms than those named may lie well off their sites.", "forms": {"A": {"r2SCAN_energy_eV": 0.0, "is": "K between the sites. Nearest to the guest are 6 O at 2.50 Å, 6 La at 2.93 Å and 2 O at 3.07 to 3.08 Å."}, "B": {"r2SCAN_energy_eV": 1.56, "is": "K 0.8 Å from a site of La, with a displaced La atom 2.8 Å from it. Nearest to the guest are 6 O at 2.42 to 2.92 Å and 1 La at 2.82 Å."}, "C": {"r2SCAN_energy_eV": 2.19, "is": "K between the sites. Nearest to the guest are 4 O at 2.43 to 2.46 Å, 2 La at 2.66 Å and 1 O at 3.01 Å."}}, "hops": [{"hop": 1, "between": ["A", "A"], "largest_moves": "K by 3.9 Å", "r2SCAN_energies_along_it_eV": [0.0, 0.18, 0.27, 0.47, 0.92, 1.17, 1.03, 0.47, 0.27, 0.18, 0.0], "is_the_highest": true}], "a_sequence_of_hops_that_repeats": [1], "at_the_highest_saddle": "Nearest to the guest are 2 O at 2.38 Å, 2 La at 2.76 Å and 4 O at 2.83 Å."}, "r2SCAN_as_relaxed_by_sites_in_the_supercell_eV": {"90": 1.32, "240": 1.17, "90, for the larger cell's form and saddle": 1.32}, "structures": {"about": "The cells are the host's r²SCAN ones. The atoms are those within 4.5 Å of the guest, in Å from it, as r²SCAN relaxed them. The saddle needn't lie beside the lowest form.", "space_group": "P-3m1 (164)", "conventional_cell_ang": [[3.936, 0.0, 0.0], [-1.968, 3.408, 0.0], [0.0, 0.0, 6.124]], "supercell_ang": [[15.743, 0.0, 0.0], [-7.872, 13.634, 0.0], [0.0, 0.0, 18.372]], "lowest_form": ["K 0.00 0.00 0.00", "O -2.01 1.16 -0.93", "O 2.01 1.16 -0.93", "O 0.00 -2.32 -0.93", "O 2.01 -1.16 0.93", "O 0.00 2.32 0.93", "O -2.01 -1.16 0.93", "La 2.10 1.21 1.64", "La -2.10 1.21 1.64", "La 0.00 -2.43 1.64", "La -2.10 -1.21 -1.64", "La 2.10 -1.21 -1.64", "La 0.00 2.43 -1.64", "O 0.00 0.00 -3.07", "O 0.00 0.00 3.08"], "highest_saddle": ["K 0.00 0.00 0.00", "O -0.97 -0.56 -2.10", "O 0.97 0.56 2.10", "La -1.21 -0.70 2.39", "La 1.21 0.70 -2.39", "O -1.00 -2.52 0.83", "O 1.00 2.52 -0.83", "O 2.68 -0.39 -0.83", "O -2.68 0.39 0.83", "La 1.04 2.90 1.65", "La 3.03 -0.55 1.65", "La -3.03 0.55 -1.65", "La -1.04 -2.90 -1.65", "O -1.36 1.82 3.23", "O 0.89 -2.09 3.23", "O -0.89 2.09 -3.23", "O 1.36 -1.82 -3.23", "O 2.93 -2.77 0.91", "O -2.93 2.77 -0.91", "O -0.94 3.92 0.91", "O 0.94 -3.92 -0.91", "La -2.92 2.76 1.55", "La 0.93 -3.91 1.55", "La -0.93 3.91 -1.55", "La 2.92 -2.76 -1.55"]}, "warnings_in_any_run_including_those_set_aside": {"cutoff_below_recommended": "The cutoff of 420 eV is below the recommended 500 eV.", "lost_moment": "An atom or the cell lost its initial magnetic moment."}, "run_times": ["a first look at one charge, with several r²SCAN relaxations side by side, in our DFT code (91 atoms): 255 s on 16 vCPUs (AMD EPYC).", "a stretch of the search, which is many r²SCAN relaxations and elastic bands, in our DFT code, 2 runs (91 to 241 atoms): 2,685 to 3,998 s each on 16 vCPUs (AMD EPYC).", "r²SCAN single point, in our DFT code, 2 runs (91 atoms): 34 to 74 s each on 16 vCPUs (AMD EPYC, Intel Xeon).", "r²SCAN single point, at the higher cutoff and on the finer mesh, in our DFT code, 2 runs (241 atoms): 159 to 191 s each on 16 vCPUs (AMD EPYC).", "relaxations in r²SCAN and then in HSE06, in our DFT code (91 atoms): 111 s on 16 vCPUs (AMD EPYC).", "elastic bands in r²SCAN and then in HSE06, with their ends' relaxations, in our DFT code (91 atoms): 756 s on 16 vCPUs (AMD EPYC).", "HSE06 single point, in our DFT code (91 atoms): 94 s on 16 vCPUs (AMD EPYC).", "r²SCAN single points that test a closed shell against spin-polarised states, in our DFT code, 3 runs (91 to 241 atoms): 94 to 363 s each on 16 vCPUs (AMD EPYC)."]}